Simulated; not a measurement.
{"fragment": "HCOOH", "formula": "CH2O2", "covered_by": "Br*, 6 in the cell, or 5.3 a nm²", "face": "Mo(110)", "about": "Part of a network of reactions for the thermal atomic layer deposition of Mo on itself. The slab was cut from the crystal at rev-vdW-DF2's lattice (a = 3.149 Å), and is 6.7 Å thick, with its lowest 50% of atoms held. In rev-vdW-DF2's tests of this slab with Cl, CO and an adatom, a finer k-mesh than the energies' moved an energy of adsorption by up to 0.03 eV (1.5%), a wider cell (where the site was the same) by 0.02 eV (0.8%), and more held layers by 0.02 eV (0.9%), where the percentages are of those energies' mean size. ", "method": "Plane-wave PAW DFT in our DFT code. rev-vdW-DF2 made the structures and vibrations, from starts that learned potentials proposed, and r²SCAN+rVV10, optB88-vdW and RPBE are single points on those structures. optB88-vdW is close kin to rev-vdW-DF2, so their agreement shows little. RPBE has no dispersion, so it binds large fragments too weakly, to the slab and to each other. A star marks what is adsorbed. Energies are electronic, with no zero-point energy unless they say so. PET-MAD ran with D3 dispersion. The slab is Mo64, with its lowest 32 atoms held, in a cell of 1.12 nm² by 22.5 Å, with a dipole correction. Its k-mesh is 2×2 shifted for structures and 3×3 for energies, which are extrapolated from a Gaussian smearing of 0.2 eV. Each energy had a search for lower electronic states. rev-vdW-DF2's also tested for a magnet, and the other methods have spin only where it found one. In a bond or a structure the slab's atoms are marked (s) and the layer's (l), and z is from the slab's highest atom under the layer alone. Atoms count as bonded within 1.22 times the sum of their covalent radii plus 0.1 Å, and hollows of different stacking aren't told apart. Wavenumbers are with the slab held still, so by the reduced mass the stretch of a bond to one of its atoms is too low, by up to about half where that atom is much the lighter. The layer is held still too, so the stretch of a heavy atom's bond to one of its light atoms can be several times too low. The layer's copies are spectators, and whatever the equation names is added to them. Every structure has that same count, which stay whole on the slab but are arranged anew, and its energy is taken against the layer alone, as its own search arranged it, which needn't be the lowest way. What is added can squeeze the spectators into the rest of a small cell, which can cost more than on a wide face at this coverage. Only a metal atom that is added, bare or in a complex, may bond to spectators, and not if one of its ligands is their like. Any other bond to one counts as another species, and so as another step. Whether such a layer would form, or last at a process's temperature, isn't tested here.", "the_layer_alone_in_rev-vdW-DF2": {"copies_by_their_bonds": {"Br to 3 Mo": 6}}, "known_errors": ["Against 9 binding energies of H, O and small molecules on Ru, Rh and Ir, derived from measurements, the mean absolute error was 0.33 eV (29% of the mean size) in rev-vdW-DF2, 0.49 (43%) in r²SCAN+rVV10, 0.33 (29%) in optB88-vdW and 0.29 (25%) in RPBE. In rev-vdW-DF2, all of them were too strong. RPBE's error is mostly that of NH₃ and two alkanes, which it binds too weakly or not at all. In rev-vdW-DF2, 7 differences between them of over 0.2 eV (0.61 on average) were 25% off, and 100% had the right sign. So rev-vdW-DF2 missed our pass mark (0.2 eV and 25%, with differences under 50% off and 85% right in sign). Trends between faces are barely tested. No measured case had a halogen, a precursor or a large ligand, or was on Mo or a compound.", "That check is of clean faces. Among spectators only two values were checked, water's binding among O on Ru and CO's barrier to burning among O on Rh (with 0.44 of a layer, against the measured 0.5), and the mean absolute error was 0.18 eV (20% of the mean size) in rev-vdW-DF2, 0.33 (37%) in r²SCAN+rVV10, 0.18 (21%) in optB88-vdW and 0.27 (30%) in RPBE. These are too few for a pass.", "A lower arrangement may exist. A fragment that is no step's reactant has seldom had such a start.", "Of 161 random states and tops on covered faces, a search twice as long from another seed found one lower by over 0.1 eV for 29 (18%), by 1.12 eV at most, and only a higher one for 25. It found one for 1 of the 2 that had none.", "In 14 random cases with no spin in the narrower cells, VASP's r²SCAN+rVV10 gave the saddles' heights over their two ends within 0.008 eV of this program's on average (1.0% of their mean size), and 0.04 eV at worst."], "search": "The learned potential PET-MAD relaxed 72 starts, and then 32 changes to the lowest. Some were set aside, as it broke up (3 starts). Another learned potential relaxed the lowest again. DFT relaxed 5 of the proposed structures.", "reaction": "HCOOH(g) → HCOOH*", "its_energy_eV": {"covered": {"rev-vdW-DF2": -1.04, "r²SCAN+rVV10": -1.29, "optB88-vdW": -1.04, "RPBE": 0.17, "range": "1.46 eV, 165% of their mean size (0.25 eV without RPBE)", "signs": "differ, but only by RPBE's"}, "clean": {"rev-vdW-DF2": -1.69, "r²SCAN+rVV10": -1.93, "optB88-vdW": -1.72, "RPBE": -0.67}}, "rise_from_the_clean_face_eV": {"rev-vdW-DF2": 0.65, "r²SCAN+rVV10": 0.64, "optB88-vdW": 0.68, "RPBE": 0.84, "range": "0.20 eV, 28% of their mean size (0.04 eV without RPBE)", "signs": "agree"}, "in_rev-vdW-DF2": {"bonded": "O to 2 Mo; C to 3 Mo; O to 1 Mo", "bonded_on_the_clean_face": "O to 2 Mo; C to 1 Mo; O to 1 Mo", "bonds_to_the_slab_Å": {"O1–Mo(s)": [2.1, 2.19], "C2–Mo(s)": [2.44, 2.46, 2.58], "O4–Mo(s)": [2.19]}, "own_bonds_Å": {"O1–C2": 1.4, "C2–H3": 1.1, "C2–O4": 1.47, "O4–H5": 0.99}, "bader_charge_e": -0.96, "bader_charges_e": {"O1": -1.08, "C2": 0.54, "H3": 0.07, "O4": -1.05, "H5": 0.57}, "work_function_eV": {"the_layer_alone": 4.43, "with_it": 4.35}, "wavenumbers_cm-1": "146 158 297 333 356 443 565 633 764 903 1119 1176 1241 2945 3359", "to_the_nearest_spectators_Å": ["H5–Br(l) 2.53", "H3–Br(l) 2.89", "O1–Br(l) 3.28"], "structure_Å": "O1 0.00 0.00 1.62; C2 1.39 -0.07 1.79; H3 1.64 -0.72 2.64; O4 1.87 1.28 2.12; H5 1.12 1.80 2.50; Mo(s) 0.03 -1.32 -0.01; Mo(s) -0.80 1.28 0.03; Mo(s) 2.72 -1.14 0.02; Mo(s) 2.01 1.39 -0.07; Br(l) -1.15 2.90 2.25; Br(l) 4.03 -2.23 2.08; Br(l) -0.25 -3.24 2.07"}, "run_times": ["a search for a fragment's layers with the learned potential PET-MAD (78 atoms): 1,186 s on 16 vCPUs (AMD EPYC).", "anneals by molecular dynamics, and relaxations with a learned potential, and not DFT (70 atoms): 137 s on one shared H100.", "relaxations with a learned potential, and not DFT, 2 runs (70 to 75 atoms): 1 to 2 s each on one shared H100.", "rev-vdW-DF2 relaxation of a slab in our DFT code, 10 runs (70 to 75 atoms): 35 to 208 s each on 16 vCPUs (AMD EPYC).", "rev-vdW-DF2 single point on a slab in our DFT code, with a search for lower electronic states, 3 runs (70 to 75 atoms): 38 to 416 s each on 16 vCPUs (AMD EPYC, Intel Xeon).", "a search for a fragment's poses with the learned potential PET-MAD (69 atoms): 295 s on 16 vCPUs (AMD EPYC).", "a search for a fragment's poses among spectators with the learned potential PET-MAD (75 atoms): 291 s on 16 vCPUs (AMD EPYC).", "r²SCAN+rVV10 single point on a slab in our DFT code, with a search for lower electronic states, 2 runs (70 to 75 atoms): 92 to 159 s each on 16 vCPUs (AMD EPYC).", "optB88-vdW single point on a slab in our DFT code, with a search for lower electronic states, 2 runs (70 to 75 atoms): 28 to 123 s each on 16 vCPUs (AMD EPYC, Intel Xeon).", "RPBE single point on a slab in our DFT code, with a search for lower electronic states, 2 runs (70 to 75 atoms): 28 to 103 s each on 16 vCPUs (AMD EPYC, Intel Xeon).", "rev-vdW-DF2 force constants of an adsorbate by finite differences in our DFT code (75 atoms): 1,504 s on 16 vCPUs (Intel Xeon)."]}